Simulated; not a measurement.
{"formula": "Fe3Pt4Ga", "space_group": "Pmmm", "property": "orbital make-up of the electronic states", "method": {"name": "r²SCAN, with Löwdin's projections of the states", "program": "our DFT code", "known_error": "In our tests on 61 crystals, our DFT code and VASP agreed within 0.05 eV on a centre and 1 point on a share nine times in ten, but another choice of orbitals often changes a share by 10 to 60% of itself, and typically moves a centre by 0.1 eV, or by 0.3 for an early metal's d and 0.7 for a metal's p."}, "notes": ["Our DFT code projects the states on free atoms' orbitals, made orthogonal by Löwdin's method, and our own script averages over energy, so counts and shares are approximate.", "A shell's centre is the mean energy of the middle 80% of its filled states, over all its element's atoms, and its marks are the means around their 10% and 90% points. Its count includes its share of the bonds, so a formally empty shell has one too.", "Energies are from the Fermi level, and states are counted down to −12 eV, or −17 for Ga 4s and Ga 4p. A shell may have gaps between its marks, so its centre is a mean and needn't be a level. Weight in a distant band can pull a mark far out, and the centre too.", "Densities of states are of both spins, and are converged to about 5%, except beside narrow peaks and in dips. Those at the Fermi level are averaged over about 0.1 eV, so beside a steep edge they take in its tail.", "The rest of the states lies in shells that aren't named, such as most elements' outer s, or in no orbital, as between the atoms. Most metals' empty p shells aren't projected on, so their neighbours' counts and shares take in part of that weight.", "These states are calculated without spin–orbit coupling, which would split Pt 5d.", "The remaining notes are on the crystal's structure and ground state.", "r²SCAN puts the magnetic metals Cr, Fe and Co too low in energy beside many of their compounds, so one that has been made can seem unstable, most of all where that element is among its competing phases.", "r²SCAN can give a metal moments that are too large, or that the real one lacks, and can choose the wrong order."], "structure": {"cell": {"a": 3.683, "b": 3.926, "c": 7.817}, "sites": [["Fe", "1a", 0, 0, 0], ["Fe", "2r", 0, 0.5, 0.2393], ["Pt", "1f", 0.5, 0.5, 0], ["Pt", "1h", 0.5, 0.5, 0.5], ["Pt", "2s", 0.5, 0, 0.2482], ["Ga", "1c", 0, 0, 0.5]], "relaxed_in": "r²SCAN", "starting_structure": "a calculated one from the Alexandria database"}, "values": {"filled_shells": {"Fe 3d": {"electrons_per_atom": 6.5, "centre_eV": -3.5, "lower_mark_eV": -5.7, "upper_mark_eV": -0.8}, "Pt 5d": {"electrons_per_atom": 9.0, "centre_eV": -3.94, "lower_mark_eV": -6.2, "upper_mark_eV": -1.7}, "Ga 4s": {"electrons_per_atom": 1.3, "centre_eV": -7.38, "lower_mark_eV": -10.1, "upper_mark_eV": -1.3}, "Ga 4p": {"electrons_per_atom": 2.4, "centre_eV": -4.74, "lower_mark_eV": -7.9, "upper_mark_eV": -1.1}}, "states_at_the_fermi_level_per_eV_per_atom": 0.46, "mean_states_per_eV_per_atom_in_ranges_from_the_fermi_level": {"−1.5 to 0 eV": 0.62, "−0.3 to 0 eV": 0.47, "0 to 0.3 eV": 0.54, "0 to 1.5 eV": 0.8}, "shares_at_the_fermi_level_percent": {"Fe 3d": 61, "Pt 5d": 19, "Ga 4p": 5, "Ga 4s": 2, "the rest": 13}, "states_at_the_fermi_level_per_eV_per_atom_of_its_element": {"Fe 3d": 0.75, "Pt 5d": 0.18, "Ga 4s": 0.071, "Ga 4p": 0.2}}, "ground_state": {"method": "r²SCAN", "program": "our DFT code", "energy_above_hull_meV_per_atom": 31, "magnetic_order": "ferromagnetic"}, "notes_on_the_results": {"notes": ["Within 1.5 eV of the Fermi level the density of states, per eV and atom and averaged over about 0.1 eV, is highest (1.11) at +1.35 eV. Within 1.5 eV of the Fermi level it is lowest (0.44) at −0.05 eV."]}, "run_times": {"this_property": ["Our DFT code, r²SCAN single point with density of states (8 atoms, 450 k-points, 2,754-point k-mesh for the density of states, spin-polarised): 64 s on 16 vCPUs (AMD EPYC)."]}}